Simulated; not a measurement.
{"formula": "CuAlP2Se6", "space_group": "R3", "property": "point defect", "of": {"defect": "Br on Se's site", "site": ["Se", "9b", 0.0105, 0.3477, 0.1454]}, "method": {"name": "HSE06 supercell at one k-point, with the atoms held where r²SCAN+rVV10 left them after a search in PBEsol, and corrected for its size", "program": "VASP 6.6.1, with our DFT code for the band gap and the permittivities, and pydefect 0.10.1 for the correction", "known_error": "Twenty donors' levels were 0.13 eV from measured ones on average, but the eight deeper than 0.1 eV were 0.3 off and the worst 1.2."}, "notes": ["Charges from +1 to −1 were calculated, in a supercell of 50 atoms whose images lie 9.9 Å apart. There, at one mean-value k-point, away from Γ, VASP relaxed twelve defect structures with PBEsol, and then, with r²SCAN+rVV10, the best at each charge that the defect held. A relaxation stops, often at its first step in the second functional, once it is predicted to gain under 4 meV more in the first or 8 meV in the second, and that gain is counted. One that runs out of steps may have up to 50 meV left. The size correction (after Kumagai and Oba) uses a static permittivity of 5.6 to 12.8 by axis. Of two sites it is on the one that is lowest at a charge of +1, by 0.11 eV in PBEsol. Its other charges were started only there, and on another site its levels may differ.", "Only the nearest neighbours are listed, so longer bonds may be left out.", "The remaining notes are on the crystal's structure and ground state.", "r²SCAN+rVV10 puts Cu's and Ag's filled d levels too high, so such a compound's gap is typically 0.6 to 1.1 eV too narrow, and can close."], "caution": "Some of these results are doubtful; see the notes after them.", "values": {"host_band_gap_eV": 2.26, "stable_charges": [1, -1], "transition_levels": [{"charges": "+1/-1", "above_valence_band_eV": 1.12, "below_conduction_band_eV": 1.14}]}, "structure": {"cell": {"a": 6.299, "c": 20.07}, "sites": [["Cu", "3a", 0, 0, 0], ["Al", "3a", 0, 0, 0.4033], ["P", "3a", 0, 0, 0.6747], ["P", "3a", 0, 0, 0.7848], ["Se", "9b", 0.0105, 0.3477, 0.1454], ["Se", "9b", 0.0252, 0.6497, 0.9774]], "relaxed_in": "r²SCAN+rVV10", "starting_structure": "a calculated one from the Materials Project"}, "ground_state": {"method": "r²SCAN+rVV10", "program": "our DFT code", "energy_above_hull_meV_per_atom": 0, "magnetic_order": "none"}, "notes_on_the_results": {"notes": ["VASP then ran HSE06 on three of the defect's structures and on the perfect cell, with the atoms held. Those are the states that were stable in r²SCAN or might become so, and the hybrid hasn't tested any other charge. The valence-band top is the perfect cell's highest level, moved by r²SCAN's step from its k-point to the true top, and the gap of 2.3 eV is HSE06's by our DFT code.", "As the Fermi level rises through the gap, the defect's charge goes from +1 to −1. (+1/−1) lies 1.12 eV above the valence-band top and 1.14 eV below the conduction-band bottom. It takes more than one electron at once (negative U), and there the charge 0 lies 0.11 eV higher.", "Counting from the valence-band top, the study from r²SCAN+rVV10's energies, in the same gap, has (+1/0) at 1.08 eV; (0/−1) at 1.14 eV.", "At a charge of +1, it has 1 P at 2.33 Å and 1 Al at 2.78 Å, where Se had 1 P at 2.19 Å and 1 Al at 2.53 Å. At a charge of −1, it has 1 Al at 2.35 Å, where Se had 1 P at 2.19 Å and 1 Al at 2.53 Å (of which 1 P is now 3.04 Å away), and lies 0.6 Å off the site, and one Se atom has moved 0.8 Å away from the defect's site.", "At a charge of 0 at least one starting structure didn't settle, or rearranged the whole cell, and is left out.", "The remaining notes are on the crystal's structure and ground state.", "The crystal's relaxation moved far from the starting structure."]}, "run_times": {"this_property": ["Our DFT code, r²SCAN single point, 2 runs (10 atoms): 11 s (50 k-points) and 23 s (196 k-points) on 4 vCPUs (AMD EPYC).", "Our DFT code, r²SCAN single point with band energies, 4 runs (10 atoms): from 14 s (50 k-points, bands at 25 k-points) to 20 s (50 k-points, bands at 64 k-points) on 4 vCPUs (AMD EPYC), summing to 66 s.", "Our DFT code, HSE06 single point with band energies (10 atoms, 50 k-points, bands at 3 k-points): 74 s on 16 vCPUs (Intel Xeon).", "Our DFT code, r²SCAN DFPT Γ-point phonons, permittivity and Born charges with their ground state (10 atoms, 81 k-points, further k-points of its own for the field's response): 62 s on 16 vCPUs (AMD EPYC).", "pydefect, finite-size charge corrections, 13 runs: 2 to 4 s each on 4 vCPUs, summing to 38 s.", "Its runs, timed or not, include those on the perfect crystal, and the semilocal search for the defect's structures."]}}